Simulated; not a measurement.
{"formula": "Ca2MgP2", "space_group": "Cmc2_1", "property": "piezoelectric response", "method": {"name": "r²SCAN, from the Berry phases and stresses of strained cells, the Born charges and the vibrations at Γ, at 0 K", "program": "dft", "known_error": "In our tests of r²SCAN on three crystals like wurtzite, d₃₃ was 2 to 20% from the measured one, and a soft crystal's coefficients, or those whose electrons' and atoms' parts largely cancel, can be much further off."}, "notes": ["The coefficients are the independent ones of one domain, in Voigt's notation, with x along a and y in the plane of a and b. e is for a held strain, and d for a free crystal. Both change sign in the inverted crystal.", "The remaining notes are on the crystal's structure and ground state.", "The gap in r²SCAN is typically 20 to 30% too narrow, by our tests."], "structure": {"cell": {"a": 4.175, "b": 15.83, "c": 7.132}, "sites": [["Ca", "4a", 0, 0.0371, 0], ["Ca", "4a", 0, 0.2021, 0.3394], ["Mg", "4a", 0, 0.4029, 0.1541], ["P", "4a", 0, 0.1757, 0.7454], ["P", "4a", 0, 0.44, 0.7952]], "relaxed_in": "r²SCAN", "starting_structure": "a calculated one, made by putting other elements into a structure from the Materials Project or the Crystallography Open Database and relaxing it with the learned potential PET-OMat"}, "values": {"largest_longitudinal_e_C_per_m2": 0.39, "largest_longitudinal_d_pC_per_N": 8.5, "largest_shear_d_pC_per_N": 13.1, "size_of_hydrostatic_d_pC_per_N": 2.7, "largest_longitudinal_g_mV_m_per_N": 63.4, "largest_thickness_coupling_k2_percent": 1.6, "largest_shear_thickness_coupling_k2_percent": 3.3, "largest_clamped_film_e31f_C_per_m2": 0.51, "largest_harvesting_figure_GPa": 2.0, "e_C_per_m2": {"e15": 0.04, "e24": -0.22, "e31": 0.17, "e32": -0.32, "e33": 0.39}, "d_pC_per_N": {"d15": 1.0, "d24": -6.3, "d31": 1.1, "d32": -6.9, "d33": 8.5}, "elastic_constants_GPa": {"C11": 123, "C12": 32.9, "C13": 31.4, "C22": 95.0, "C23": 35.2, "C33": 70.3, "C44": 34.7, "C55": 44.1, "C66": 39.7}}, "ground_state": {"method": "r²SCAN", "program": "dft", "energy_above_hull_meV_per_atom": 0, "magnetic_order": "none"}, "notes_on_the_results": {"notes": ["The longitudinal e is largest in size along c, at +0.39 C/m². Of that, +0.02 comes from the electrons with the atoms held, and +0.37 from the atoms' shifts, to which the vibration at 222 cm⁻¹ (50% Ca and 46% P, by kinetic energy) gives +0.35.", "A plate's most nearly longitudinal thickness vibration has a coupling k² of up to 1.6%, with the plate's normal along c. Along it, the static permittivity with the cell held is 14.4, and the stiffness against stretching is 70 GPa. A shear thickness vibration's k² is up to 3.3%, with the normal along (x, y, z) = (0.00, 0.50, 0.87). Its motion is along (x, y, z) = (0.00, 0.77, −0.64), with an e of 0.33 C/m² in size and a stiffness at zero field of 24.8 GPa. The static permittivity along that normal is 14.5.", "In a film that its substrate holds in the plane, the transverse coefficient e₃₁,f, which is the charge on its faces for a stretch in the plane, is up to 0.51 C/m² in size, with the film's normal along c. With that normal, e₃₁,f is −0.51 C/m² for a stretch along (x, y, z) = (0.00, 1.00, 0.00), against 0.00 for one across that. Of the −0.51, +0.07 comes from the electrons with the atoms held, and −0.58 from the atoms' shifts, to which the vibration at 222 cm⁻¹ (50% Ca and 46% P, by kinetic energy) gives −0.33. The harvesting figure e₃₁,f²/ε is up to 2.0 GPa, with the normal along c, where the film's relative permittivity is 14.7.", "In size, the largest longitudinal d is 8.5 pC/N, along c. The largest voltage coefficient g of a plate with electrodes on its faces, which is d over the free crystal's permittivity, both along its normal, is 63.4 mV m/N, along c. The largest shear coefficient of any cut is 13.1 pC/N in size, with the field along (x, y, z) = (0.00, 0.53, 0.85), and the shear in a plane that contains the field. The hydrostatic coefficient, which is the polarisation that an equal pressure on all sides gives, is 2.7 pC/N in size. For a field along the polar axis, in whichever sense gives the larger result, the least of the three principal strain coefficients is −6.9 pC/N."]}, "run_times": {"this_property": ["r²SCAN DFPT Γ-point phonons, permittivity and Born charges with their ground state (10 atoms, 60 k-points, further k-points of its own for the field's response): 31 s on 16 vCPUs (AMD EPYC).", "r²SCAN single point with Berry-phase polarisation (10 atoms, 320 k-points): 33 s on 4 vCPUs (Intel Xeon).", "r²SCAN single point with Berry-phase polarisation, 6 runs (10 atoms, 320 k-points): 12 to 22 s each on 16 vCPUs (AMD EPYC), summing to 1.7 min.", "Together these used 37 vCPU-minutes."]}}